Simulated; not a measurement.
{"formula": "Sc6NiGa3", "space_group": "P2_1/m", "property": "Bader charges", "method": {"name": "r²SCAN, with Bader's analysis of the density", "program": "our DFT code", "known_error": "In our tests on over 100 crystals, our DFT code's and VASP's mean charges of an element differed by 0.01 e in the median, and by about 0.3 e at most, in perchlorates, where our DFT code's match a calculation with all the electrons."}, "notes": ["Sites are numbered by element in the order of the structure's list, and are given only where an element's atoms differ by 0.05 e or more.", "A Bader charge is not an oxidation state: in a salt it's usually smaller, and in an alloy it also counts how the atoms share the space.", "Our own script averages the atoms' charges, and gives any maximum of the density on a bond between two like atoms of a non-metal or metalloid to those atoms.", "Electrons between the atoms, as in an electride, count as an atom's unless the density has a maximum there."], "values": {"mean_charges_e": {"Sc": 1.33, "Ni": -2.56, "Ga": -1.81}, "charges_of_unlike_sites_e": {"Sc1": 1.38, "Sc2": 1.37, "Sc3": 1.25, "Sc4": 1.24, "Sc5": 1.41, "Sc6": 1.33, "Ga1": -1.73, "Ga2": -2.22, "Ga3": -1.49}, "mean_basin_volumes_Å3": {"Sc": 13.0, "Ni": 29.1, "Ga": 29.2}}, "structure": {"cell": {"a": 8.745, "b": 4.615, "c": 10.258, "beta": 109.89}, "sites": [["Sc", "2e", 0.0355, 0.25, 0.406], ["Sc", "2e", 0.2444, 0.25, 0.0134], ["Sc", "2e", 0.3765, 0.25, 0.3448], ["Sc", "2e", 0.391, 0.25, 0.6455], ["Sc", "2e", 0.6206, 0.25, 0.1448], ["Sc", "2e", 0.8504, 0.25, 0.8131], ["Ni", "2e", 0.6029, 0.25, 0.8828], ["Ga", "2e", 0.1291, 0.25, 0.7256], ["Ga", "2e", 0.7181, 0.25, 0.5151], ["Ga", "2e", 0.9522, 0.25, 0.1101]], "relaxed_in": "r²SCAN", "starting_structure": "a calculated one from the Alexandria database"}, "ground_state": {"method": "r²SCAN", "program": "our DFT code", "energy_above_hull_meV_per_atom": 98, "magnetic_order": "none"}, "run_times": {"this_property": ["Our DFT code, r²SCAN single point with Bader charges (20 atoms, 240 k-points): 59 s on 16 vCPUs (Intel Xeon)."]}}